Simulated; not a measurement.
{"material": "amorphous Si₃N₄", "defect": "electrons trapped by the film itself, singly and as a closed-shell pair", "method": "These results are calculated by density functional theory, in the hybrid HSE06 unless a key names another functional. The film is modelled by 6 periodic cells, with no surface, which were chosen from 32 for a low energy, a wide gap and few dangling bonds. First learned NEP potentials quenched them from the melt at about 20 K/ps and a chosen density, with springs against gas molecules, and the learned PET-MAD-S 1.6 annealed those. r²SCAN then aged each by keeping whichever of over 100 local disturbances lowered it, and r²SCAN+rVV10 relaxed it to zero stress. Plain r²SCAN then relaxed its atoms once more. Each site is one cell, with the deepest trap that was found in it at each charge. A pair can lie elsewhere than a single carrier, or switch several bonds, so U needn't be one trap's. Our plane-wave PAW DFT code relaxed each charge at fixed volume and spin, first in r²SCAN (500 eV) from distorted starts and from the neighbouring charges' structures, and then in HSE06 (450 eV) from the best of those, at Γ. Spin–orbit coupling and zero-point motion are left out. Charged cells have Kumagai and Oba's correction, and vertical levels that of Gake et al., both in our own code, with the film's dielectric constants from perturbation theory in r²SCAN, at Γ in one to three of its cells.", "known_error": "In our tests, mostly on vacancies, H and main-group guests in oxides and nitrides, a site's thermodynamic level in HSE06 moved by 0.05 eV in VASP at the same structures (root mean square), by 0.2 in a cell four times as large, and by 0.2 with 60% more starts, which moved a mean of six sites by 0.1. Most hardly moved, and a few by 1 eV or more. Those starts moved HSE06's vertical levels by 0.4 eV, and formation energies in both HSE06 and r²SCAN by 0.2, apart from two sites in Si₃N₄. Where we compared them, HSE06's gaps of such cells lay from about 1.5 eV under measured ones (SiO₂ and AlN) to about 1 over (Nb₂O₅), so whether a level near an edge is in a real film's gap isn't settled.", "check_against_measurements": "We found no measured level of an identified defect in an amorphous nitride. In HSE06, eleven vertical levels in amorphous oxides were 0.9 eV from measured absorption, photoemission and detrapping energies (root mean square), which misses our bar of 0.6, though an absorption also has the attraction that these leave out. The error in a change was 1.2 eV, against 2.1 for predicting none. HSE06's thermodynamic levels in two silicate glasses failed against redox potentials in melts: under 80% of pairs were in order, and changes were worse than predicting none. A melt compensates each charge and these cells don't, and the errors follow the defect's charge, by about 1 eV for each unit.", "definitions": "A level is the Fermi level at which two relaxed charges are equal in energy, whatever barrier lies between them. A vertical level keeps the atoms of its first charge, and has no attraction between electron and hole. Each method's edges are its own highest filled and lowest empty levels of the same cell with nothing added. They can be tail states, and they and the film's own traps can lie on the miscoordinated atoms that a fast quench leaves. U is the level at which a charge gains an electron less that at which it loses one. A carrier counts as spread if under about half of it lies in a sphere of 15 atoms' volume. So small a cell can't hold a shallow, hydrogen-like state. A state with no unpaired electron is spin-restricted. Each method has its own state of each charge, which is the lowest that it found, except that one with a spread carrier has to be 0.7 eV lower to count. Charges that weren't tried can be lower, as the film itself can trap further carriers. A bond is any contact within 0.45 Å of the covalent radii's sum that no third atom bridges at over 80°. An atom's spin or share is that in its Voronoi cell.", "charges_tried": ["0", "−1", "−2"], "site": "2 of 6", "the_host_cells_atoms_by_number_of_bonds_in_r2scan": {"N": {"2": 1, "3": 60, "4": 3}, "Si": {"4": 46, "5": 2}}, "structure_before_relaxing_made_from_the_r2scan_host": {"lattice_angstrom": [[10.619, -0.158, -0.106], [-0.158, 10.69, -0.141], [-0.106, -0.141, 10.479]], "positions_angstrom": {"N1": [0.55, 4.46, 7.62], "N2": [4.6, 6.64, 1.6], "N3": [0.06, 0.04, 9.48], "N4": [8.17, 7.61, 5.54], "N5": [5.01, 1.41, 7.91], "N6": [9.99, 6.92, 7.73], "N7": [3.79, 0.19, 2.84], "N8": [1.54, 6.43, 2.78], "N9": [5.34, 2.45, 2.53], "N10": [9.63, 4.79, 9.61], "N11": [8.57, 9.39, 0.23], "N12": [2.85, 2.61, 3.83], "N13": [8.96, 4.4, 1.33], "N14": [6.06, 8.9, 1.23], "N15": [9.39, 5.34, 3.94], "N16": [0.97, 1.73, 7.36], "N17": [8.9, 1.53, 7.37], "N18": [7.3, 2.91, 9.3], "N19": [1.65, 4.62, 5.12], "N20": [2.07, 8.1, 8.61], "N21": [0.48, 9.07, 1.73], "N22": [0.34, 3.34, 2.8], "N23": [2.88, 5.61, 7.9], "N24": [4.03, 3.67, 6.18], "N25": [1.42, 6.94, 6.08], "N26": [4.28, 9.87, 5.14], "N27": [3.47, 9.45, 0.34], "N28": [5.15, 1.53, 4.97], "N29": [1.36, 10.52, 4.1], "N30": [-0.05, 8.21, 4.43], "N31": [8.09, 2.64, 3.16], "N32": [10.11, 2.69, 4.92], "N33": [9.4, 1.93, 0.3], "N34": [3.03, 3.09, 8.62], "N35": [6.72, 2.96, 6.47], "N36": [8.3, 8.12, 2.8], "N37": [1.63, 1.11, 1.49], "N38": [6.93, 7.29, 7.66], "N39": [3.98, 5.3, 3.74], "N40": [2.85, 8.22, 4.15], "N41": [4.43, 7.19, 9.51], "N42": [4.89, 9.41, 8.45], "N43": [5.58, 4.73, 8.1], "N44": [5.77, 7.71, 4.06], "N45": [2.2, 6.57, 0.4], "N46": [4.1, 1.62, 0.25], "N47": [9.72, 0.06, 5.54], "N48": [6.36, 5.55, 5.37], "N49": [7.35, 0.08, 9.34], "N50": [6.81, -0.2, 6.52], "N51": [6.74, 5.3, 2.7], "N52": [0.83, 9.57, 6.78], "N53": [9.88, 0.44, 2.74], "N54": [7.0, 0.95, 1.13], "N55": [2.98, 3.95, 1.55], "N56": [4.83, 7.48, 6.45], "N57": [7.17, 5.92, -0.07], "N58": [9.87, 6.99, 0.83], "N59": [8.34, 4.55, 7.32], "N60": [5.41, 4.22, 0.36], "N61": [8.78, 9.35, 7.65], "N62": [2.68, 0.18, 8.81], "N63": [6.59, 10.54, 3.47], "N64": [0.72, 2.88, 10.04], "Si65": [0.19, 9.79, 5.16], "Si66": [4.62, 8.1, 0.63], "Si67": [0.58, 10.62, 2.52], "Si68": [3.36, 0.32, 1.18], "Si69": [1.91, 2.86, 2.38], "Si70": [5.16, 2.37, 6.41], "Si71": [6.01, 0.01, 8.06], "Si72": [3.22, 4.07, 4.69], "Si73": [8.54, 7.73, 7.23], "Si74": [5.89, 0.03, 5.09], "Si75": [6.84, 1.52, 2.72], "Si76": [4.31, 8.19, 5.04], "Si77": [7.69, 1.59, 10.31], "Si78": [8.51, -0.06, 6.72], "Si79": [5.98, 5.63, 1.19], "Si80": [5.6, 5.83, 3.87], "Si81": [3.21, 9.35, 9.07], "Si82": [0.13, 4.29, 4.31], "Si83": [1.45, 7.29, 4.33], "Si84": [6.7, 8.83, 2.92], "Si85": [3.69, 1.57, 9.02], "Si86": [9.71, 1.98, 3.33], "Si87": [8.93, 9.93, 9.21], "Si88": [9.95, 3.58, 0.15], "Si89": [8.23, 4.39, 2.87], "Si90": [1.65, 5.39, 6.66], "Si91": [4.47, 3.08, 1.15], "Si92": [3.94, 4.32, 7.79], "Si93": [1.3, 3.11, 8.44], "Si94": [10.22, 1.64, 6.21], "Si95": [6.99, 10.07, 0.37], "Si96": [4.25, 1.71, 3.57], "Si97": [9.39, 8.5, 1.46], "Si98": [3.05, 5.73, 2.02], "Si99": [9.09, 7.19, 4.14], "Si100": [6.51, 7.19, 5.89], "Si101": [0.37, 1.46, 0.15], "Si102": [1.14, 0.17, 8.07], "Si103": [8.85, 5.76, 0.32], "Si104": [7.93, 2.86, 7.65], "Si105": [2.77, 6.66, 9.3], "Si106": [0.94, 7.31, 1.36], "Si107": [5.31, 7.75, 8.09], "Si108": [6.71, 4.64, 6.7], "Si109": [2.96, 9.94, 4.0], "Si110": [6.38, 4.36, 9.57], "Si111": [0.9, 7.96, 7.35], "Si112": [9.78, 5.19, 8.0]}}, "gap_in_hse06_ev": 4.48, "gap_in_r2scan_ev": 3.59, "levels": [{"charges": "0/−1", "above_valence_edge_in_hse06_ev": 3.41, "below_conduction_edge_in_hse06_ev": 1.07, "above_valence_edge_in_r2scan_ev": 2.73}, {"charges": "−1/−2", "above_valence_edge_in_hse06_ev": 3.31, "below_conduction_edge_in_hse06_ev": 1.17, "above_valence_edge_in_r2scan_ev": 2.81}, {"charges": "0/−2", "above_valence_edge_in_hse06_ev": 3.36, "below_conduction_edge_in_hse06_ev": 1.12, "above_valence_edge_in_r2scan_ev": 2.77}], "vertical_levels": [{"from_charge": "−1", "to_charge": "0", "above_valence_edge_in_hse06_ev": 1.9, "below_conduction_edge_in_hse06_ev": 2.57}, {"from_charge": "−1", "to_charge": "−2", "above_valence_edge_in_hse06_ev": 4.96, "below_conduction_edge_in_hse06_ev": -0.48, "notes_on_hse06": ["Here it lies within the conduction band."]}, {"from_charge": "−2", "to_charge": "−1", "above_valence_edge_in_hse06_ev": 0.88, "below_conduction_edge_in_hse06_ev": 3.6}], "u_by_charge_in_hse06_ev": {"−1": -0.1}, "states_in_hse06": [{"charge": "0", "unpaired_electrons": 0, "lowest_of_the_charges_tried_at_fermi_levels": "below 3.36 eV", "unpaired_electrons_tried_in_either_method": [0], "starts": {"HSE06": 1, "r²SCAN": 2}, "largest_force_ev_per_angstrom": 0.017}, {"charge": "−1", "unpaired_electrons": 1, "carriers": "bound", "correction_included_in_hse06_ev": 0.21, "atoms_with_most_spin": [{"atom": "Si95", "spin": 0.54, "bonds": "N at 1.76, N at 1.76, N at 1.78, N at 2.13 Å"}], "other_minima": [{"uncorrected_energy_over_this_in_hse06_ev": 0.74, "unpaired_electrons": 1}, {"uncorrected_energy_over_this_in_hse06_ev": 1.05, "unpaired_electrons": 1}], "unpaired_electrons_tried_in_either_method": [1], "starts": {"HSE06": 6, "r²SCAN": 12}, "largest_force_ev_per_angstrom": 0.032, "relaxed_positions_of_atoms_that_moved_over_0.15_angstrom": {"N14": [6.03, 8.81, 1.41], "N49": [7.45, 0.2, 9.18], "Si95": [6.81, 9.93, 0.29]}}, {"charge": "−2", "unpaired_electrons": 0, "carriers": "bound", "lowest_of_the_charges_tried_at_fermi_levels": "above 3.36 eV", "correction_included_in_hse06_ev": 0.76, "shortest_new_or_shortened_unbridged_contacts_between_the_films_cations": ["Si69–Si82 at 2.32 Å"], "trapped_pairs": [{"what": "a pair of electrons", "mainly_on": [{"atom": "N22", "share": 0.17, "bonds": "Si at 1.73, Si at 1.84, Si at 1.90, Si at 2.06 Å"}, {"atom": "Si82", "share": 0.14, "bonds": "N at 1.75, N at 1.78, N at 1.89, Si at 2.31 Å"}, {"atom": "Si69", "share": 0.13, "bonds": "N at 1.73, N at 1.76, N at 1.79, Si at 2.31 Å"}]}], "unpaired_electrons_tried_in_either_method": [0], "starts": {"HSE06": 1, "r²SCAN": 19}, "largest_force_ev_per_angstrom": 0.024, "relaxed_positions_of_atoms_that_moved_over_0.15_angstrom": {"N10": [9.65, 4.64, 9.69], "N17": [8.93, 1.6, 7.19], "N19": [1.72, 4.68, 5.27], "N21": [0.43, 8.9, 1.78], "N22": [0.28, 2.71, 1.9], "N32": [10.33, 2.61, 4.59], "N33": [9.34, 1.81, 0.11], "N37": [1.64, 0.6, 1.3], "N53": [9.85, 0.24, 2.65], "N55": [2.95, 4.09, 1.59], "N64": [0.76, 2.75, 9.96], "Si67": [0.6, 10.48, 2.43], "Si69": [1.68, 3.43, 2.62], "Si82": [0.33, 4.37, 4.25], "Si86": [9.74, 1.85, 3.04], "Si88": [10.07, 3.41, 0.32], "Si94": [10.27, 1.65, 6.01], "Si101": [0.43, 1.42, 0.3]}}]}